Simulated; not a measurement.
{"film": "amorphous In–Ga oxide (In:Ga = 1:2)", "defect": "one added H", "method": "Plane-wave PAW DFT in VASP 6.6.1, with the potentials In_d, Ga_d_GW, Zn, O and H, at 450 eV, in a periodic amorphous cell of about 72 metal atoms, made self-consistent at the one k-point (¼, ¼, ¼). Each run begins with a rough one in PBEsol, which in a charged cell gives a BRMIX warning, as it starts from neutral atoms. Every run is a single point at a structure that r²SCAN relaxed in our DFT code, in a cell that a learned potential had quenched. A defect's structure is a minimum from a search about one site. It needn't be the lowest there, nor its charge the stable one. The cell has one defect for about 100 O, and a uniform background cancels any charge. Its O are matched to the perfect film's by the least movement, which also names any vacant site, and a distance from the defect is from the nearest of that site and its H. r²SCAN and LAK are meta-GGAs, and HSE06 is a screened hybrid. A shift is a core electron's binding energy, as XPS sees it, less its element's mean in the perfect cell. An initial-state shift has no hole, and is that of the depth of r²SCAN's 1s level, for the metals too. A shift with the hole comes from the cost in total energy of taking an electron from one atom's O 1s, In 3d, Ga 2p or Zn 2p shell and out of the cell, while the valence electrons relax, without spin, and the atoms and the other core electrons are held. That cost less the 1s level's depth is set against its mean over eight O, or two atoms of that metal, drawn at random from the perfect cell, and the difference is added to the initial-state shift. A defect's cell is aligned with the perfect one on the levels of the half of the atoms that lie furthest from the defect. The atoms described are any hydroxyl's O, the nearest metal to any H on metal and, where electrons are trapped, the nearby metal or pair of metals whose spheres gain most s electrons in r²SCAN. Beside an H, those must also match the metals that hold the electrons in our DFT code. If that leaves no O or no metal, the most changed one is added, which is that within 4 Å whose 1s level the defect moves most, up or down. In, Ga and Zn count as bonded to O within 2.65, 2.35 and 2.5 Å, and to H within 2.45, 2.2 and 2.25, and H to O within 1.3.", "film's_making": "The film is modelled by 8 cubic, periodic and stoichiometric cells of 180 atoms, with no surface and no hydrogen of their own. A learned potential cooled each from a melt, at 10 K/ps from 1,900 to 700 K, at no pressure. r²SCAN relaxed the cells to zero pressure, though a cube keeps a shear stress of about 1 GPa, and aged them: it put a vacancy (neutral, and +2) or a proton at each O, or a hydride beside each metal atom, relaxed, undid that and relaxed again, and kept any form that was over 0.04 eV lower with no O–O or metal–metal bond. A wider search can still find lower ones. A sputtered or ALD film isn't made so, and its structure may differ.", "known_errors": "An initial-state shift can have the wrong sign beside a defect: in our first 450 or so defects, r²SCAN's hole added 0.4 to 1.0 eV at a hydroxyl, and took 0.3 to 1.0 eV from a metal with trapped electrons, 0.2 ± 0.1 from a hydride's metal and 0.1 ± 0.2 from an O beside a vacancy. Beside a charged defect that was alone, with no free carriers, the shifts would be roughly 0.2 eV higher for each positive charge and lower for each negative one, which can be 100% of them, and that isn't added. The few drawn atoms leave the zero of the shifts with a hole unsure by about 0.04 eV, or 8% of a shift of 0.5 eV. In five defects' cells, a cutoff of 600 eV or four k-points moved r²SCAN's shifts by at most 0.01 eV, or 2% of their mean size. Between gases, such shifts were within about 5% of those of PySCF with all electrons, though each metal had only two or three gases. No larger cell was tried, and no second code has repeated a film.", "lab_check": "Against hydroxyls' measured O 1s shifts in eight crystalline hydroxides and oxyhydroxides, r²SCAN's were 14% (0.16 eV) off on average, mostly too small, which passes our bar of 25%. LAK's and HSE06's were 12% off. In amorphous InGaZnO₄, ZnGa₂O₄ and ZnAl₂O₄, seven separations of O 1s from a metal's line, less the same in that metal's own oxide, were 92% (0.23 eV) off in r²SCAN, which misses that bar, though the sources themselves scatter by 0.1 to 0.3 eV. The shifts of metal–metal bonds in GaSe and InSe had the right sign and were 33% too small, but are too few for a test. No shift at a vacancy or a hydride was checked.", "series": "XPS shifts: added H atoms in amorphous In–Ga oxide (In:Ga = 1:2)", "cell": {"name": "cell 4, site 93", "atoms_with_no_defect": "In24 Ga48 O108", "side_Å": 13.1, "film's_density_g/cm³": 5.82}, "charge": "+1", "hydrogen_is": "a hydroxyl", "atoms_within_4_Å_of_the_defect_or_described_below,_by_their_numbers_in_this_cell,_xyz_in_Å": "H 180: 0.00 0.00 0.00; O 146: 0.48 -0.03 -0.84; O 170: -1.54 0.53 1.63; Ga 67: 2.34 0.35 -0.51; O 114: 0.41 -1.95 1.42; O 142: 1.96 0.47 1.43; In 4: -0.79 -0.86 -2.30; O 110: -2.60 -0.33 -1.03; Ga 35: 2.21 -1.38 1.66; Ga 59: -3.07 -0.02 0.75; In 7: -0.78 -1.01 2.94; In 6: -0.99 2.60 1.91; O 135: 0.62 3.27 0.61; O 130: 3.16 -1.26 -0.06; Ga 43: 2.05 2.43 1.53; O 154: 2.67 0.78 -2.34; O 156: 2.97 2.17 -0.16; O 151: 0.22 2.90 -2.38; O 165: -1.69 0.70 -3.31; O 93: 0.88 2.17 3.02; Ga 42: 0.48 -3.74 1.01; O 100: 0.73 -2.10 -3.24", "about_this_form": ["The film doesn't go back once this defect is undone, so its changes include a lasting rearrangement."], "atoms": [{"line": "O 1s of atom 146", "is": "a hydroxyl's O", "neighbours_(and_how_many_O_each_metal_has)": "Ga at 1.92 Å (5 O), In at 2.10 Å (5 O); H at 0.971 Å", "from_the_defect_Å": 0.97, "in_the_perfect_film": "Ga at 1.77 Å (4 O), In at 2.01 Å (5 O)", "moved_from_there_Å": 0.14, "initial-state_shift_in_r²SCAN_eV": 0.76, "of_which_the_change_from_the_perfect_film_eV": 1.72, "shift_with_the_hole_eV": {"r²SCAN": 1.56, "LAK": 1.67, "HSE06": 1.57}}, {"line": "In 3d of atom 4", "is": "the most changed metal within 4 Å", "neighbours": "O at 2.05, 2.06, 2.10, 2.18 and 2.27 Å; nearest metal Ga at 3.25 Å", "from_the_defect_Å": 2.58, "in_the_perfect_film": "O at 2.01, 2.10, 2.11, 2.25 and 2.26 Å; nearest metal Ga at 3.27 Å", "moved_from_there_Å": 0.23, "initial-state_shift_in_r²SCAN_eV": 0.21, "of_which_the_change_from_the_perfect_film_eV": 0.42, "shift_with_the_hole_eV": {"r²SCAN": 0.29, "LAK": 0.26, "HSE06": 0.32}}], "other_atoms_within_4_Å": {"columns": "the atom (and its neighbours), its distance from the defect in Å, its initial-state shift in r²SCAN, and the change in that from the perfect film, in eV", "rows": ["O 170 (In2Ga) 2.30 0.30 0.13", "Ga 67 (5 O, was 4 O) 2.42 0.08 0.14", "O 114 (InGa2) 2.44 0.15 -0.12", "O 142 (Ga3) 2.47 -0.46 -0.04", "O 110 (In2Ga2) 2.82 -0.22 0.13", "Ga 35 (4 O) 3.09 -0.09 0.09", "Ga 59 (4 O) 3.16 -0.06 0.10", "In 7 (5 O) 3.20 -0.24 0.06", "In 6 (6 O, was 5 O) 3.38 0.20 -0.02", "O 135 (InGa2) 3.38 -0.01 0.08", "O 130 (Ga3) 3.41 0.27 -0.51", "Ga 43 (5 O) 3.53 -0.03 0.09", "O 154 (InGa2) 3.64 0.16 -0.06", "O 156 (In2Ga2) 3.68 0.18 -0.16", "O 151 (In2Ga) 3.76 -0.05 0.00", "O 165 (In2Ga) 3.78 -0.08 0.16", "O 93 (InGa3) 3.82 0.15 0.21", "Ga 42 (4 O) 3.90 -0.04 -0.16", "O 100 (In2Ga) 3.93 0.48 0.24"]}, "initial-state_shifts_in_r²SCAN_of_the_cell's_107_O_other_than_a_hydroxyl's": {"mean_change_from_the_perfect_film_of_the_12_within_4_Å_eV": 0.0, "greatest_eV": {"here": 0.93, "at_the_same_sites_in_the_perfect_film": 0.87}, "number_over_+0.8_eV": {"here": 2, "at_the_same_sites_in_the_perfect_film": 2}}, "rough_addition_to_the_shifts_beside_the_defect_if_it_were_alone,_with_no_background_or_free_carriers,_as_a_point_charge_in_the_film's_calculated_static_permittivity_eV": 0.2, "mean_seconds_for_one_hole_on_16_vCPUs,_with_the_last_two_starting_from_r²SCAN's_orbitals": {"the start in PBEsol": 300, "r²SCAN": 536, "LAK": 732, "HSE06": 2988}, "run_times": ["r²SCAN ground state, with core levels and field gradients, in VASP, 2 runs (180 to 181 atoms): 537 to 738 s each on 16 vCPUs (AMD EPYC).", "single points with a core hole in r²SCAN, then LAK, then HSE06, in VASP, 2 runs (181 atoms): 3,922 to 5,192 s each on 16 vCPUs (AMD EPYC, Intel Xeon).", "LAK ground state, with core levels and field gradients, in VASP (181 atoms): 839 s on 16 vCPUs (AMD EPYC).", "HSE06 ground state, with core levels and field gradients, in VASP (181 atoms): 4,014 s on 16 vCPUs (AMD EPYC)."]}